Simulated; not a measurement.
{"formula": "Li4CeY3Se8", "space_group": "R-3m", "property": "a calculation that gave no result", "of": {"calculation": "an absorption spectrum", "settings": {"gap": "HSE06", "wavelength": 589, "thickness": 500}}, "method": {"name": "an absorption spectrum, for the crystal as relaxed in r²SCAN", "program": "dft"}, "notes": ["The remaining notes are on the crystal's structure and ground state.", "r²SCAN leaves the 4f electron of trivalent Ce at the Fermi level, which can make an insulator a metal. A partly filled 4f shell has several states in r²SCAN, and a calculation can end in one that is up to 0.1 eV per atom above the lowest.", "Beside the open 4f shell of trivalent Ce, Eu or Yb, the gap in r²SCAN usually opens at the 4f levels, and was 4 to 8 times too narrow in our tests on five oxides.", "r²SCAN can choose the wrong magnetic order, or give one to a crystal that really has none."], "caution": "The crystal's structure or ground state is in some doubt; see the notes after the results.", "structure": {"cell": {"a": 8.22, "c": 19.497}, "sites": [["Li", "3a", 0, 0, 0], ["Li", "9e", 0.5, 0, 0], ["Ce", "3b", 0, 0, 0.5], ["Y", "9d", 0.5, 0, 0.5], ["Se", "6c", 0, 0, 0.2502], ["Se", "18h", 0.1624, 0.8376, 0.082]], "relaxed_in": "r²SCAN", "starting_structure": "a calculated one from the Alexandria database"}, "ground_state": {"method": "r²SCAN", "program": "dft", "energy_above_hull_meV_per_atom": 4, "magnetic_order": "antiferromagnetic", "kind_of_order_is_decided_in_this_method": false}, "notes_on_the_results": {"notes": ["It was stopped before it finished.", "The remaining notes are on the crystal's structure and ground state.", "The magnetic order is undecided, since the states that were compared may fill their orbitals differently."]}, "run_times": {"this_calculation": ["r²SCAN single point with independent-particle optics, unfinished (32 atoms, 64 k-points, 194 empty bands, spin-polarised): 5.0 h on 16 vCPUs (Intel Xeon)."]}}